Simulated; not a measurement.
{"formula": "Na3Mg2IrO6", "space_group": "C2/m", "property": "magnetic ground state among collinear orders", "method": {"name": "r²SCAN", "program": "dft", "known_error": "On insulators without a U in our tests, it told rightly whether a magnet has a net moment or is an antiferromagnet in 124 of 135, missed measured ordered moments by 0.4 μB on average, and gave an order to 9 of 22 that really have none. Its competing phases and elements may have used any of our builds. Put on one zero, their energies agreed within 0.13 meV per atom in nine of ten, but about one magnetic run in fifty ended in another state."}, "notes": ["The moments are spins alone, and a site's is that within a sphere whose radius is about 0.4 of its atom's shortest bond. That holds only a third to three quarters of a 4d or 5d ion's spin.", "A label such as O1 counts that element's sites, in the structure's order.", "The values with spin–orbit coupling rest on a further run, with no atom moved and the spins started along c. All the others leave it out.", "The ground state's two gaps alone don't show whether spin–orbit coupling has inverted the bands.", "With spin–orbit coupling a gap in r²SCAN is usually too narrow, unless the bands are inverted, so it needn't be nearer the real one than the gap without.", "The magnetic orders were compared without spin–orbit coupling, which is strong on Ir, and can change which is lowest."], "caution": "Some of these results are doubtful; see the notes after them.", "structure": {"cell": {"a": 5.253, "b": 9.212, "c": 5.588, "beta": 108.35}, "sites": [["Na", "2a", 0, 0, 0], ["Na", "4g", 0, 0.3291, 0], ["Mg", "4h", 0, 0.1694, 0.5], ["Ir", "2d", 0, 0.5, 0.5], ["O", "4i", 0.2546, 0, 0.6995], ["O", "8j", 0.2281, 0.3393, 0.7052]], "relaxed_in": "r²SCAN", "starting_structure": "a calculated one from the Open Quantum Materials Database"}, "values": {"magnetic_order": "antiferromagnetic", "kind_of_order_is_decided_in_this_method": true, "net_moment_μB_per_formula_unit": 0.0, "site_moments_μB": {"Ir": [0.87, -0.87], "O1": [0.17, -0.17], "O2": [0.08, -0.08]}, "with_spin_orbit": {"sizes_of_spin_moments_μB": {"Ir": 0.77, "O": 0.1}}, "without_it_on_the_same_k_points": {"sizes_of_spin_moments_μB": {"Ir": 0.87, "O": 0.11}}, "list_of_orders": [{"order": "the ground state's order (spins opposed in none of the Ir–Ir pairs at 5.25 Å, none at 5.30 Å and all at 5.59 Å)", "energy_meV_per_magnetic_atom": -4.0}, {"order": "parallel spins", "energy_meV_per_magnetic_atom": 0}, {"order": "spins opposed in all of the Ir–Ir pairs at 5.25 Å, half at 5.30 Å and all at 5.59 Å", "energy_meV_per_magnetic_atom": 3.9}, {"order": "spins opposed in all of the Ir–Ir pairs at 5.25 Å, half at 5.30 Å and none at 5.59 Å", "energy_meV_per_magnetic_atom": 7.3}]}, "ground_state": {"method": "r²SCAN", "program": "dft", "energy_above_hull_meV_per_atom": 1}, "notes_on_the_results": {"notes": ["By their coarse meshes of k-points, the list's energies can be several meV off.", "Spins are parallel out to 5.30 Å, and opposed in all of the Ir–Ir pairs at 5.59 Å and in all at 6.35 Å. The spins form alternating (001) layers, 5.3 Å apart.", "This is the lowest state found from seven collinear starts. The list's distances and energies, per Ir, are from rougher runs with fewer k-points, on the structure relaxed from parallel spins. With the full k-points, and relaxed only where that promised a gain, this state lies 4.0 meV per Ir below parallel spins. Relaxing this order promised next to no gain, so its structure is the one to which the parallel start relaxed. The list leaves out further states, from +23 up.", "Without a U, the gap in r²SCAN of a compound with moments on an open d shell can be several times too narrow.", "By the formula's charges, its Ir has four 5d electrons, and in an octahedron spin–orbit coupling usually leaves such an ion with no moment (J = 0). So the real crystal may well have no moments on Ir, and no order of them. In our tests K₂OsBr₆ and Ba₂YIrO₆ kept their moments even with the coupling, though both are really non-magnetic (Warzanowski et al., doi:10.1103/PhysRevB.108.125120, 2023; and Hammerath et al., arXiv:1707.06027, 2017)."]}}